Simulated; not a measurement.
{"formula": "BiNiSc2O6", "space_group": "R3", "property": "effective masses", "method": {"name": "r²SCAN+U without spin–orbit coupling or phonons, as the bare bands' conductivity masses, averaged over each edge's carriers at 300 K", "program": "The DFT code and BoltzTraP2 26.3.1"}, "notes": ["A carrier's mass is the harmonic mean over directions.", "The distance to the next band is the least at one k-point, among the states within 0.1 eV of the edge.", "The moments are held in their order, which a real crystal may have lost at 300 K. Another order, even of nearly the same energy, can halve or double a heavy mass.", "These masses can depend strongly on the U, and with the same U two codes differed by a quarter in one of our tests. Real carriers in such a crystal may hop as small polarons, which are left out.", "The remaining notes are on the crystal's structure and ground state.", "In our tests on oxides of divalent Mn or Ni, the gap in r²SCAN with a U was mostly too narrow, by up to 1.8 eV.", "r²SCAN+U can choose the wrong magnetic order, or give one to a crystal that really has none."], "caution": "Some of these results are doubtful; see the notes after them.", "structure": {"cell": {"a": 5.413, "c": 14.401}, "sites": [["Bi", "3a", 0, 0, 0], ["Ni", "3a", 0, 0, 0.4884], ["Sc", "3a", 0, 0, 0.2792], ["Sc", "3a", 0, 0, 0.7883], ["O", "9b", 0.0058, 0.6986, 0.886], ["O", "9b", 0.0279, 0.3, 0.389]], "relaxed_in": "r²SCAN+U (U = 2.4 eV on Ni)", "starting_structure": "a calculated one from the Alexandria database"}, "values": {"electron_mass_mₑ": 2.5, "electron_masses_by_direction_mₑ": {"in the ab plane": 3.5, "along c": 1.5}, "electron_density_of_states_mass_mₑ": 2.1, "effective_density_of_conduction_states_at_300_K_per_cm3": 7.6e+19, "distance_to_the_next_conduction_band_of_its_spin_eV": 2.78, "hole_mass_mₑ": 14, "hole_masses_by_direction_mₑ": {"in the ab plane": 14, "along c": 14}, "hole_density_of_states_mass_mₑ": 22, "effective_density_of_valence_states_at_300_K_per_cm3": 2.6e+21, "distance_to_the_next_valence_band_of_its_spin_eV": 0.9}, "ground_state": {"method": "r²SCAN+U", "program": "dft", "energy_above_hull_meV_per_atom": 114, "magnetic_order": "antiferromagnetic"}, "notes_on_the_results": {"notes": ["The gap of these bands, 0.42 eV, is well under HSE06's, 1.07, but HSE06 can overstate the gaps of such compounds, so either may be the nearer.", "The real crystal may be a metal, without these band edges.", "The magnetic cell is twice as large as the crystal's primitive cell. That folds the bands, so the next band can be the same one, brought from another wavevector."], "on_the_method": {"known_error": "We have no test on magnets or on bands as narrow as its holes', whose masses depend strongly on the functional and the U, and whose real carriers often hop as small polarons."}}, "run_times": {"this_property": ["r²SCAN+U single point with band energies, 6 runs (20 atoms, 400 k-points, spin-polarised): from 23 s (bands at 1 k-point) to 2.0 min (bands at 320 k-points) on 16 vCPUs (AMD EPYC), summing to 7.1 min.", "BoltzTraP2, band interpolation and Boltzmann transport (20 atoms, 4 bands, 308 irreducible k-points): 5 s on 4 vCPUs (AMD EPYC).", "Together these used 1.9 vCPU-hours."]}}